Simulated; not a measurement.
{"reaction": "ZnHF → Zn + HF", "what": "Reductive elimination of H–F from fluorohydridozinc, in the gas", "about": "Each species is calculated as one uncharged molecule in vacuum, in its lowest form found, whatever its form in a real solid, liquid or vapour. Molecules are chosen to fill series, and some have never been made.", "series": ["Reductive elimination of H–F from MHF, in the gas", "Reductive elimination of H–X from ZnHX, in the gas"], "method": {"program": "The DFT code, in Gaussian basis sets, with all electrons and scalar relativity (X2C).", "structures": "Shapes, conformers and spins were searched with the learned potential OrbMol-v2. The lowest few of each spin were then relaxed in PBE0-D3(BJ), which also gave the harmonic vibrations. That used x2c-TZVPPall on C and H, and the energies' basis on other atoms.", "energies": "Single points on those structures, each with a search for lower electronic states, in x2c-TZVPPall (quadruple zeta from K on) with added diffuse functions, and with no counterpoise correction. Open shells are unrestricted, and so is a singlet where that lowers it. Each species has the spin that is lowest in ωB97M-V, which is the main method. ωB97M(2) is a double hybrid.", "CCSD(T)": "On restricted Hartree–Fock orbitals, in x2c-TZVPPall, plus MP2's change on going to x2c-QZVPPall with added diffuse functions. Hf to Hg instead have cc-pwCVTZ-PP and cc-pwCVQZ-PP, with core potentials. The valence is correlated, with any shells just under it, and the rest is frozen. It isn't extrapolated to a complete basis.", "thermal_terms": "An ideal gas at 1 bar, of rigid rotors with PBE0-D3(BJ)'s unscaled harmonic vibrations. The entropy of modes under about 100 cm⁻¹ is damped by Grimme's formula. Only one conformer counts, so entropies and free energies of floppy molecules are rough. All the methods share these terms, and the spin–orbit shift.", "charges_and_bond_orders": "Intrinsic charges and spin populations come from the DFT code's own form of intrinsic atomic orbitals, and bond orders are Wiberg–Mayer indices in similar orbitals.", "spin_orbit_coupling": "Only degenerate radicals' first-order lowering is counted, from their PBE0 orbitals, or for a free atom from the DFT code's built-in PBE atom."}, "check_against_measurements": "This reaction counts as unchecked, as the check had too few cases like it. On 16 measured enthalpies of reductive elimination (of H2, CH4, SiH4 or a halogen, mostly from groups 13 and 14), ωB97M-V is off by a mean of 11 kJ/mol (3.7%), and passes the marks that were set beforehand.", "check_of_the_search": "Of 139 random reactions that were searched again, with 2.5 times the effort and other random starts, 0 of 263 species and 2 of 32 saddles came out over 4 kJ/mol lower. The largest fall in a barrier was 41 kJ/mol (13%). The reaction enthalpies moved by a mean of 0.1 kJ/mol (0.04%). That leaves out 1 whose repeat hadn't ended.", "products_less_reactants": {"enthalpy_at_298_K_kJ_per_mol": {"ωB97M-V": 65.2, "PBE0-D3(BJ)": 61.3, "r²SCAN-D4": 86.8, "ωB97M(2)": 67.0, "CCSD(T)": 64.9}, "agreement": "The 5 values agree on its sign. They span 25 kJ/mol, or 39% of ωB97M-V's.", "its_parts_kJ_per_mol": {"ωB97M-V electronic energy": 58.1, "spin–orbit shift": 0.0, "PBE0-D3(BJ) zero-point energy": 2.5, "heating to 298 K": 4.7}, "PBE0-D3(BJ)_entropy_at_298_K_J_per_mol_K": 102, "ωB97M-V_Gibbs_energy_at_1_bar_kJ_per_mol": {"298 K": 35, "500 K": 14, "700 K": -7}, "D3(BJ)_dispersion's_part_of_PBE0's_value_kJ_per_mol": 1.5}, "barrier": {"path": "One step, in the reactant's spin, in which a hydrogen moves from the centre to the ligand, which leaves. No other mechanism was searched, and one may be faster.", "search": "It's the lowest found in 16 tries with the learned potential OrbMol-v2, refined in PBE0-D3(BJ). It was followed downhill to both sides in PBE0-D3(BJ) too.", "check_against_measurements": "This reaction counts as unchecked, as the check had too few cases like it. A check on 9 measured activation energies (of β-hydride elimination from alkyls of B, Al and Ga, and of the decay of SiH4, Si2H6 and GeH4) missed its marks, as only 5 gave a saddle in PBE0. With ωB97M-V added for such saddles, 9 of the same cases give one, and ωB97M-V is off by a mean of 10 kJ/mol (6.3%), and most on Si2H6, whose saddle lies under its products. Its changes between like molecules are 83% off, and too few are clear for a verdict.", "from_the_separate_reactants_to_the_saddle_without_tunnelling": {"enthalpy_at_298_K_kJ_per_mol": {"ωB97M-V": 281.7, "PBE0-D3(BJ)": 269.4, "r²SCAN-D4": 266.0, "ωB97M(2)": 285.9, "CCSD(T)": 274.3}, "agreement": "The 5 values agree on its sign. They span 20 kJ/mol, or 7% of ωB97M-V's.", "its_parts_kJ_per_mol": {"ωB97M-V electronic energy": 291.0, "spin–orbit shift": 0.0, "PBE0-D3(BJ) zero-point energy": -9.7, "heating to 298 K": 0.4}, "PBE0-D3(BJ)_entropy_at_298_K_J_per_mol_K": 19, "ωB97M-V_Gibbs_energy_at_1_bar_kJ_per_mol": {"298 K": 276, "500 K": 273, "700 K": 270}, "D3(BJ)_dispersion's_part_of_PBE0's_value_kJ_per_mol": -0.1}, "saddle_in_PBE0-D3(BJ)": {"imaginary_wavenumber_cm⁻¹": 1144, "breaking": [{"bond": "Zn–H", "length_Å": 1.585, "order": 0.78}, {"bond": "Zn–F", "length_Å": 1.935, "order": 0.25}], "forming": [{"bond": "F–H", "length_Å": 1.59, "order": 0.22}], "moving_hydrogen's_intrinsic_charge_e": 0.01, "centre's_intrinsic_charge_e": 0.78, "atoms_Å": "Zn 0.000 0.000 0.000; H -1.357 0.467 -0.673; F -0.574 1.814 -0.355"}}, "rates": {"method": "Transition-state theory for this one path, with no tunnelling or recrossing. It's capped where the step or its reverse would outrun the collisions of hard spheres 5 Å across. It's the forward rate alone, in the high-pressure limit, so a small molecule at a reactor's pressure can be far slower, and a surface far faster. The rates aren't checked against measurements, and an error of 10 kJ/mol changes one 8-fold at 300 °C. The methods share their entropies, whose error can be tenfold too, and isn't in the spread.", "200 °C": {"log10_of_the_rate_per_s": {"ωB97M-V": -17.2, "PBE0-D3(BJ)": -15.8, "r²SCAN-D4": -15.4, "ωB97M(2)": -17.6, "CCSD(T)": -16.3}, "spread_across_methods_in_powers_of_ten": 2.2, "in_ωB97M-V": {"set_by": "the saddle", "ΔH_kJ_per_mol": 281, "log10_of_the_prefactor_of_exp(−ΔH/RT)_per_s": 13.8}}, "300 °C": {"log10_of_the_rate_per_s": {"ωB97M-V": -11.7, "PBE0-D3(BJ)": -10.6, "r²SCAN-D4": -10.3, "ωB97M(2)": -12.1, "CCSD(T)": -11.0}, "spread_across_methods_in_powers_of_ten": 1.8, "in_ωB97M-V": {"set_by": "the saddle", "ΔH_kJ_per_mol": 280, "log10_of_the_prefactor_of_exp(−ΔH/RT)_per_s": 13.8}}, "400 °C": {"log10_of_the_rate_per_s": {"ωB97M-V": -7.8, "PBE0-D3(BJ)": -6.9, "r²SCAN-D4": -6.6, "ωB97M(2)": -8.2, "CCSD(T)": -7.3}, "spread_across_methods_in_powers_of_ten": 1.5, "in_ωB97M-V": {"set_by": "the saddle", "ΔH_kJ_per_mol": 279, "log10_of_the_prefactor_of_exp(−ΔH/RT)_per_s": 13.8}}}, "species": [{"species": "ZnHF", "name": "fluorohydridozinc", "formula": "HFZn", "spin": "singlet", "starts_relaxed": {"by the learned potential": 8, "by DFT, until clearly higher": 3}, "in_PBE0-D3(BJ)": {"bonds_to_the_centre": [{"ligand": "H", "count": 1, "distances_Å": {"Zn–H": 1.488}, "bond_order": 0.72, "relaxed_force_constant_N_per_m": 251, "ligand's_intrinsic_charge_e": -0.42}, {"ligand": "F", "count": 1, "distances_Å": {"Zn–F": 1.737}, "bond_order": 0.3, "relaxed_force_constant_N_per_m": 399, "ligand's_intrinsic_charge_e": -0.81}], "angles_degrees": {"F–Zn–H": [180]}, "centre's_charge_e": {"intrinsic": 1.24, "Bader": 1.0}, "dipole_moment_D": 2.14, "highest_filled_level_eV": -9.77, "orbital_gap_eV": 9.16, "zero_point_energy_kJ_per_mol": 22.3, "entropy_at_298_K_J_per_mol_K": 233, "strongest_harmonic_infrared_bands_[cm⁻¹,km/mol]": [[490, 158], [677, 65], [2071, 47]], "atoms_Å": "Zn 0.000 0.000 0.000; H -0.849 -1.184 -0.306; F 0.991 1.381 0.357"}}, {"species": "Zn", "name": "zinc atom", "formula": "Zn", "spin": "singlet", "spins_tried": ["singlet", "triplet"], "in_PBE0-D3(BJ)": {"dipole_moment_D": 0.0, "highest_filled_level_eV": -6.69, "orbital_gap_eV": 6.14, "zero_point_energy_kJ_per_mol": 0.0, "entropy_at_298_K_J_per_mol_K": 161, "atoms_Å": "Zn 0.000 0.000 0.000"}}, {"species": "HF", "name": "hydrogen fluoride", "formula": "HF", "smiles": "F", "spin": "singlet"}], "run_times": ["search over shapes, conformers and spins, with the learned potential OrbMol-v2, 2 runs (2 to 3 atoms): 8 to 10 s each on 4 vCPUs (AMD EPYC).", "PBE0-D3(BJ) relaxations and vibrations, in the DFT code, 3 runs (1 to 3 atoms): 4 to 49 s each on 4 vCPUs (AMD EPYC).", "single points in four functionals, with PBE0's charges and bond orders, in the DFT code, 4 runs (1 to 3 atoms): 9 to 38 s each on 4 vCPUs (AMD EPYC).", "CCSD(T) in a triple-zeta basis, and MP2 in a quadruple-zeta one, in the DFT code, 4 runs (1 to 3 atoms): 3 to 10 s each on 4 vCPUs (AMD EPYC).", "search for the saddle point, with the learned potential OrbMol-v2 (3 atoms): 82 s on 4 vCPUs (AMD EPYC).", "PBE0-D3(BJ) saddle search and vibrations, in the DFT code (3 atoms): 74 s on 4 vCPUs (AMD EPYC)."]}